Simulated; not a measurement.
{"formula": "BaNiTiS3", "space_group": "Cmcm", "property": "magnetic ground state among collinear orders", "method": {"name": "r²SCAN", "program": "dft", "known_error": "On metals with no moment on V to Ni or in an f shell in our tests, it told rightly whether a magnet has a net moment or is an antiferromagnet in 4 of 7, gave moments to 7 of 18 that have no magnetic order, and made weak magnets' moments several times too large. Its competing phases and elements may have used any of our builds. Put on one zero, their energies agreed within 0.13 meV per atom in nine of ten, but about one magnetic run in fifty ended in another state."}, "notes": ["The moments are spins alone, and a site's is that within a sphere whose radius is about 0.4 of its atom's shortest bond.", "The polarisation is averaged over about 0.1 eV.", "Moments that are too large can reverse the polarisation's sign, as they do in iron.", "In our tests r²SCAN made most magnetic metals' net moments too large, a few by over half. A weak moment can be several times too large, and even a large one may not be real."], "caution": "Some of these results are doubtful; see the notes after them.", "structure": {"cell": {"a": 3.689, "b": 13.489, "c": 9.383}, "sites": [["Ba", "4c", 0, 0.257, 0.25], ["Ni", "4c", 0, 0.5325, 0.25], ["Ti", "4a", 0, 0, 0], ["S", "4c", 0, 0.9403, 0.25], ["S", "8f", 0, 0.3773, 0.5521]], "relaxed_in": "r²SCAN", "starting_structure": "a calculated one from the Alexandria database"}, "values": {"magnetic_order": "ferrimagnetic", "kind_of_order_is_decided_in_this_method": false, "net_moment_μB_per_formula_unit": 0.1, "magnetisation_T": 0.01, "site_moments_μB": {"Ni": -0.13, "Ti": 0.21}, "spin_polarisation_at_fermi_level_percent": 56, "list_of_orders": [{"order": "parallel spins on Ti with Ni opposed", "energy_meV_per_magnetic_atom": 0}, {"order": "spins opposed in none of the Ti–Ti pairs at 4.69 Å and all at 6.99 Å", "energy_meV_per_magnetic_atom": 0.2}, {"order": "spins opposed in all of the Ti–Ti pairs at 4.69 Å and none at 6.99 Å", "energy_meV_per_magnetic_atom": 0.2}, {"order": "no moments", "energy_meV_per_magnetic_atom": 2.5}]}, "ground_state": {"method": "r²SCAN", "program": "dft", "energy_above_hull_meV_per_atom": 39}, "notes_on_the_results": {"notes": ["By their coarse meshes of k-points, the list's energies can be several meV off.", "The magnetic order is undecided, since the lowest states are too close to rank with confidence. The values are for one of them. Spins are opposed in all of the Ni–Ti pairs at 3.02 Å and in none of the Ni–Ni pairs at 3.69 Å. The pairs that S bridges at over 140° are Ti–S–Ti at 4.69 Å (142°), all parallel. DFT often gives a metal weak moments that the real one lacks, so this one's may not be real.", "This is the lowest state found from seven collinear starts. The list's distances and energies, per Ni or Ti atom, are from rougher runs with fewer k-points, on the structure relaxed from parallel spins."]}}